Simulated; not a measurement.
{"formula": "La5Ta2O12", "space_group": "C2/m", "property": "band gap and magnetic moments under pressure", "method": {"name": "r²SCAN, from cells of slightly less and more volume with the shape and atoms relaxed, at 0 K", "program": "dft", "known_error": "In our tests of r²SCAN on nine mostly stiff crystals without moments, the gap's dE/d ln V was on average 1.0 eV from the measured one and its dE/dP 7 meV per GPa, though a soft crystal's error per GPa can be many times that, and those tests say nothing of a magnet's slopes."}, "notes": ["The slopes leave out spin–orbit coupling, which can change them.", "The remaining notes are on the crystal's structure and ground state.", "r²SCAN can choose the wrong magnetic order, or give one to a crystal that really has none."], "caution": "Some of these results are doubtful; see the notes after them.", "values": {"gap_slope_with_pressure_meV_per_GPa": -6.5, "gap_slope_with_log_volume_eV": 0.92, "least_direct_gap_slope_with_log_volume_eV": 0.95, "log_moment_slope_with_log_volume": 0.84, "hydrostatic_bulk_modulus_GPa": 142}, "structure": {"cell": {"a": 12.988, "b": 6.112, "c": 7.846, "beta": 107.43}, "sites": [["La", "2a", 0, 0, 0], ["La", "4i", 0.3072, 0, 0.1406], ["La", "4i", 0.3077, 0, 0.6685], ["Ta", "4h", 0, 0.2348, 0.5], ["O", "4i", 0.0014, 0, 0.6844], ["O", "4i", 0.499, 0, 0.6717], ["O", "8j", 0.156, 0.2494, 0.0788], ["O", "8j", 0.1576, 0.2606, 0.5777]], "relaxed_in": "r²SCAN", "starting_structure": "a calculated one from the Alexandria database"}, "ground_state": {"method": "r²SCAN", "program": "dft", "energy_above_hull_meV_per_atom": 38, "band_gap_eV": 0.89, "band_gap_with_spin_orbit_eV": 0.88, "magnetic_order": "antiferromagnetic"}, "notes_on_the_results": {"notes": ["With 2% less and more volume (steps of 0.02 in ln V), and the shape and atoms relaxed, in the same magnetic order, the pressure changes by +2.96 and −2.71 GPa, which is a bulk modulus of 142 GPa. Each 1% of volume changes a by 0.28%, b by 0.34% and c by 0.39%, and the angles too.", "The r²SCAN gap changes by −22 meV when squeezed and by +15 meV when stretched, so dE/d ln V is 0.92 eV and dE/dP is −6.5 meV per GPa.", "The least direct gap changes by −22 meV when squeezed and by +16 meV when stretched, so its dE/d ln V is 0.95 eV and its dE/dP is −6.7 meV per GPa.", "The integral of the spin density's size, which is 0.05 μB per atom, changes by −1.91% when squeezed and by +1.44% when stretched, so d ln m/d ln V is 0.84.", "A slope of under 1 eV in the volume is within the method's error, so even its sign is unsure.", "The remaining notes are on the crystal's structure and ground state.", "Where a spin is spread over several atoms, as here, the gap in r²SCAN was typically about half of HSE06's in our tests."]}, "run_times": {"this_property": ["r²SCAN relaxation in a fixed cell, 9 runs (38 atoms, 72 k-points, spin-polarised): from 4.2 min (2 steps) to 11 min (6 steps) on 16 vCPUs, summing to 74 min.", "r²SCAN single point with band energies, 3 runs (38 atoms, 72 k-points, bands at 67 k-points, spin-polarised): 2.9 to 3.2 min each on 16 vCPUs (AMD EPYC), summing to 9.2 min.", "Together these used 22 vCPU-hours."]}}